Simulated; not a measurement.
{"formula": "PtGeAs", "space_group": "Pbca", "property": "refractive index and optical absorption", "method": {"name": "r²SCAN by independent particles, moved to HSE06's gap, without excitons, local fields, phonons or spin–orbit coupling", "program": "dft", "known_error": "In our tests on 54 crystals with direct gaps over 1.2 eV, it missed the refractive index measured below the gap by 3% on average, while Abbe numbers were about a quarter too high, and absorption near the edge was often only half the measured."}, "notes": ["The onsets share the error of HSE06's gap. In our tests on nine compounds of Pd, Pt or Ir without moments, none an oxide, fluoride or chloride, HSE06 missed the measured gap by 0.3 eV on average, either way."], "caution": "Some of these results are doubtful; see the notes after them.", "values": {"refractive_index_at_long_wavelengths": 5.23, "electronic_permittivity": 27.4, "refractive_index_at_589_nm": 4.42, "refractive_index_at_589_nm_by_polarisation": {"along a": 4.5, "along b": 4.34, "along c": 4.45}, "birefringence_at_long_wavelengths": 0.495, "birefringence_at_589_nm": 0.164, "abbe_number": null, "onset_of_direct_absorption_at_1_per_μm_eV": 0.86, "onset_above_band_gap_eV": 0.5, "onset_of_direct_absorption_at_10_per_μm_eV": 1.08, "direct_absorption_at_589_nm_per_μm": 51, "efficiency_of_an_ideal_solar_cell_0.5_μm_thick_by_direct_absorption_percent": 6.6}, "structure": {"cell": {"a": 6.209, "b": 6.229, "c": 11.161}, "sites": [["Pt", "8c", 0.004, 0.1143, 0.1171], ["Ge", "8c", 0.137, 0.2464, 0.4207], ["As", "8c", 0.1187, 0.0041, 0.6734]], "relaxed_in": "r²SCAN", "starting_structure": "a guess, made by putting other elements into another crystal's structure, and relaxing or resizing it with learned potentials"}, "ground_state": {"method": "r²SCAN", "program": "dft", "energy_above_hull_meV_per_atom": 0, "magnetic_order": "none"}, "notes_on_the_results": {"notes": ["Every transition is moved up by 0.21 eV, which makes the least direct gap 0.37 eV, as in HSE06. That is also its band gap, to within 0.02 eV.", "The transition across r²SCAN's least direct gap, at Γ, is weak: its Kane energy 2|p|²/m is 0.20 eV, as a mean over polarisations (0.61 along a, 0.00 along b and 0.00 along c). The first transition at that point whose mean Kane energy is 1 eV or more lies 1.02 eV higher.", "Direct absorption that is under 1 per μm, but can still matter in a thick piece, begins at the least direct gap of 0.37 eV.", "Some polarisation reaches 1 per μm at 0.42 eV, and at 0.92 eV all of them do, a spread of 0.50 eV. By axis, it is first reached at 0.42 eV along a, 0.92 eV along b and 0.87 eV along c. In between, the strongest absorption falls back to 0.85 per μm, at 0.82 eV.", "Up to 7 eV, the mean ε₂, smoothed by 0.1 eV, has peaks of 23 at 1.9 eV and 25 at 3.2 eV.", "Light of 589 nm lies above the direct gap, so the index there is the real part of a complex one, which we haven't tested and which can change fast with the wavelength. The mean index doesn't rise from 656 nm to 486, where it is 4.85 and 4.42, so it has no Abbe number.", "Sunlight (AM1.5G) offers 67.4 mA/cm² above the band gap of 0.36 eV, of which a film 500 nm thick on a mirror, with no reflection at its front, absorbs 58.7. With only the radiative loss of a perfect absorber with that gap, a film's efficiency would be 6.6%. That is as uncertain as the absorption near the edge.", "The shift exceeds the gap that it corrects, so the strength of the absorption near the edge is uncertain. If p, d or f levels of Pt form a band edge, spin–orbit coupling mixes them, which can brighten a weak or forbidden transition, though not one that parity forbids, and can shrink the spread between polarisations.", "The remaining notes are on the crystal's structure and ground state.", "The ground state's band edges weren't searched for again with spin–orbit coupling, so its gap with that may be too wide.", "In r²SCAN, a gap as narrow as this crystal's is often half the real one, or less."]}, "run_times": {"this_property": ["HSE06 single point with band energies, 3 runs (24 atoms, 54 k-points): from 99 s (bands at 5 k-points) to 1.9 min (bands at 10 k-points) on 32 vCPUs (Intel Xeon), summing to 5.2 min.", "r²SCAN single point with independent-particle optics (24 atoms, 72 k-points, 314 bands, k·p interpolation between the k-points): 9.1 min on 4 vCPUs (Intel Xeon).", "r²SCAN single point with independent-particle optics (24 atoms, 72 k-points, 1 k-point for the optics, 69 empty bands): 2.5 min on 4 vCPUs (Intel Xeon).", "Together these used 3.5 vCPU-hours."]}}